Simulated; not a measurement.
{"title": "A matched pair for the selective deposition of P-doped Si: PH₂(tBu), with no inhibitor, on bare Si and on Si₂N₂O", "precursor": "PH₂(tBu) [(tert-butyl)phosphine]", "series": ["Selective deposition: each precursor, with no inhibitor, on two surfaces. The first is bare Si(100), with buckled dimers (p(2×2)), and the second is amorphous Si₂N₂O with 1.7 NH₂, 3.4 OH and 3.4 NH per nm²", "Selective deposition: PH₂(tBu) [(tert-butyl)phosphine], with no inhibitor, on two surfaces. The first is bare Si(100), with buckled dimers (p(2×2)), and the second is each member in turn"], "method": "Plane-wave PAW DFT, on periodic slabs. Learned potentials quenched any glass and proposed the poses and paths, and r²SCAN+rVV10 refined the lowest, so it gives the structures, bond lengths and charges. The other functionals' energies are single points on those structures, with hybrids only where the slab has a gap. A lower pose or path may exist, and only a few sorts of first reaction were searched.", "known_errors": "Such calculations failed our test of whether they predict a measured selectivity. A kinetic rule, which we fixed beforehand, turned their energies into a call of growth on one surface, on the other, or with no selectivity. It was right for 22 of 50 published cases (44%), where always saying “no selectivity” is right for 25. Of the 25 selective cases it got 6 and had 3 backwards, and it called 9 of the other 25 selective. Where all the functionals agreed it was right for 19 of 38. On 24 further cases it got 11, as does that same guess. This tests the slabs, the energies and that rule together, and says nothing of any one energy's accuracy. The simpler comparisons of rates that are given here weren't tested themselves, and neither they nor the methods' agreement should be read as a forecast of whether or where a film grows. Each surface is one small, ideal patch, which is taken to stay as it is. A rate is that of the most reactive site that was found, however scarce, so a face with few such sites can seem as reactive as one with many. Steps, grain boundaries, dirt, later reactions, the precursor's decomposition in the gas and the growth of nuclei are left out, so a ratio of first steps' rates isn't a film's selectivity. This method's transition states missed our check against measurements: r²SCAN+rVV10 put 18 of 19, mostly of small molecules on silicon and metals, lower against the gas than experiments do, and was off by 0.38 eV on average (76% of their mean size, or 3.7 decades in a rate at 250 °C), and rev-vdW-DF2 by 0.30 eV (59%). A second check judged r²SCAN+rVV10's mean errors by pass marks that we fixed beforehand. Its measurements are mostly of small molecules, and its desorptions mostly of weakly bound ones, near 200 K. The 55 free-energy barriers to desorption from metals were 22% off, mostly too high, which passes, but is no better than guessing one value for all (rev-vdW-DF2 was 30% off, mostly too low, and misses). Without Au and Ag r²SCAN+rVV10's error is 32%, which would miss. The 31 on bare oxides and graphite were 18% off, which passes (rev-vdW-DF2 was 29% off, and misses). The 20 prefactors of desorption were 1.5 decades off, mostly too high, which only just passes, but is no better than guessing one value for all. The 16 free-energy barriers to a first reaction on metals were 26% off, mostly too low, which misses (rev-vdW-DF2 was 26% off, mostly too low, and misses). The 14 free-energy barriers to a layer's decomposition on metals were 51% off, mostly too high, which misses, and is no better than guessing one value for all (rev-vdW-DF2 was 50% off, and misses). The worst was four times too high, in a perfect layer that left its fragments no free site, and 3 more layers gave no value. The 10 chances that a precursor reacts at a collision were 4.2 decades off, too high in 8, which misses, and is no better than guessing one value for all (rev-vdW-DF2 was 4.0 decades off, too high in 8, and misses). About half of those references are our estimates from the dose that saturates a face, whereas the calculation is for its best site. The 12 chances that H₂ or CH₄ reacts at a collision with a metal were 1.6 decades off, too high in 12, which passes (rev-vdW-DF2 was 1.0 decades off, too high in 10, and passes). The 43 full layers' densities were 27% off, which misses. On metals the outcome was right for 42 of 43 molecules that react on heating, and 18 of 27 that leave whole, which misses. Another 5 of its slowest cases hadn't ended. No rate was checked for a precursor of Mo, Ru or Hf, on a native oxide, or for any precursor on a layer. The Si₂N₂O slab isn't in its lowest form. The values here count from the slab as it was prepared, unless they say otherwise.", "definitions": "Energies are electronic ones, in eV, with no zero-point term. A binding energy, a top and a reaction energy count from the surface and the molecule apart, and are negative where they lie lower. A reaction's top is its highest saddle, or what stands in for one, and its products may lie higher still. Its barrier is that top above the whole molecule's bound state, as it's given. No barrier was searched between that state and the gas or a path's start, so the desorption barrier is taken as the binding's size. A reaction's values are those of the site where its path was followed, and its product may lie lower at another. A table of the fastest reaction's rates takes each method's own fastest at each temperature. A star marks what is bound to the surface, and ·H a molecule or ligand that has taken up a hydrogen.", "rates": {"about": "Rates are by transition-state theory, from each named method's energies on r²SCAN+rVV10's structures, with a value for each temperature. The spread is the range of the methods' logarithms. rev-vdW-DF2 and optB88-vdW are close kin, so their agreement shows little. Gases are ideal, with their translation, rigid rotation, symmetry number and spin. Calculated vibrations are r²SCAN+rVV10's harmonic ones, of the whole molecule and of the surface's light atoms that it engages. A small imaginary one counts as real, and any under 50 cm⁻¹ is raised to that. Estimated vibrations come from a rule of ours, which turns a gas's rigid motions into soft vibrations and is fitted to calculated ones, so their prefactors are only typical ones. On 919 calculated states, most of them outside that fit, it misses the free energy's thermal part by 12% on average (about 13-fold in a rate at 280 °C), and by far more with bulky ligands, so it's shifted to match a like calculated state where there is one. Every site is taken to cover 0.2 nm², to match the calculated one, to ignore its neighbours and to trap each molecule that strikes it while it's empty. Desorption follows from that by detailed balance. “At once” marks a constant over kT/h, about 10¹³ s⁻¹, where this theory fails and no spread is given. A reaction's rate is how fast an unreacted site is converted for good, if that were its only reaction. A product can fall back until its by-product leaves, or until a further step uses it up, which is assumed to take a second. Only the time that a site spends unreacted is counted, so a rate can exceed that step's. The rate includes the wait for a molecule, so it can't exceed the collisions, and methods that all reach that limit may still differ on the barrier. Tunnelling, other conformers and a weakly bound molecule's free gliding are left out, so the spread isn't the whole error. These are single steps on an ideal face, and not rates of growth.", "celsius": [400, 500, 600], "pressures_Pa": {"precursor": 10}}, "surfaces": {"bare Si": {"is": "bare Si(100), with buckled dimers (p(2×2))", "note": "The p(2×2) buckling stands in for the real face's closely related c(4×2).", "slab's_band_edges_from_the_vacuum_eV": {"r²SCAN+rVV10": {"highest_filled": -5.35, "lowest_empty": -4.9}, "HSE06-D3(BJ)": {"highest_filled": -5.51, "lowest_empty": -4.7}}}, "Si₂N₂O": {"is": "amorphous Si₂N₂O with 1.7 NH₂, 3.4 OH and 3.4 NH per nm²", "note": "This is one patch of 1.2 nm² of one glass, whose sites differ from each other and from other patches'. Its top has tetrahedra that share an edge, which may be unusually reactive.", "slab's_band_edges_from_the_vacuum_eV": {"r²SCAN+rVV10": {"highest_filled": -5.58, "lowest_empty": -1.13}, "HSE06-D3(BJ)": {"highest_filled": -6.24, "lowest_empty": -1.03}}}}, "precursor_on_the_clean_surfaces": {"bare Si": {"cell": "1.18 nm², 72 atoms before the gas, 2×2 k-points and 510 eV", "doubts": ["Scissions were searched for within a row of dimers. One across the trough between two rows is given only if a pose fell that way, and its top might be lower, as one molecule's was by 0.25 eV."], "whole_molecule": {"held_by": "1 bond between its P and the face's Si", "shortest_distances_Å": {"its P to the face's Si": 2.29}, "binding_energy_eV": {"r²SCAN+rVV10": -1.79, "rev-vdW-DF2": -1.61, "optB88-vdW": -1.69, "HSE06-D3(BJ)": -2.0, "spread": "0.39 eV (22%)"}, "vibrations": "calculated", "desorption": {"log10_prefactor_per_second_at_500_C": 16.9, "log10_rate_constant_per_second": {"r²SCAN+rVV10": [4.7, 6.3, 7.5], "rev-vdW-DF2": [6.1, 7.5, 8.6], "optB88-vdW": [5.5, 7.0, 8.1], "HSE06-D3(BJ)": [3.2, 5.0, 6.3], "spread": [2.9, 2.5, 2.3]}}}, "fastest_reaction_by_r²SCAN+rVV10_at_500_C": {"equation": "PH₂(tBu) → PH(tBu)* + H*", "doubts": ["Some of these results are doubtful; see the notes after them."], "sort": "scission of its P–H bond", "lengths_at_its_top_Å": {"P–H, parting": 1.76, "P–Si, forming": 2.26, "H–Si, forming": 1.82}, "barrier_eV": {"r²SCAN+rVV10": 0.53, "rev-vdW-DF2": 0.49, "optB88-vdW": 0.53, "HSE06-D3(BJ)": 0.66, "spread": "0.17 eV (32%)"}, "top_eV": {"r²SCAN+rVV10": -1.27, "rev-vdW-DF2": -1.11, "optB88-vdW": -1.16, "HSE06-D3(BJ)": -1.34, "spread": "0.23 eV (18%)"}, "reaction_energy_eV": {"r²SCAN+rVV10": -2.37, "rev-vdW-DF2": -1.96, "optB88-vdW": -2.12, "HSE06-D3(BJ)": -2.4, "spread": "0.44 eV (19%)"}, "vibrations": "calculated", "log10_prefactor_per_second_at_500_C": 13.0, "notes_on_the_results": {"doubts": ["By r²SCAN+rVV10 at 500 °C its product mostly falls back, so its rate rests on the assumed further step, and would be higher if that is quicker.", "Its reaction energy is that of a lower form of the product, to which no way was calculated."]}}, "other_reactions": [{"equation": "PH₂(tBu) → PH₂* + tBu*", "doubts": ["Some of these results are doubtful; see the notes after them."], "r²SCAN+rVV10": {"top_eV": -0.23, "reaction_energy_eV": -2.92}, "notes_on_the_results": {"doubts": ["Its saddle is that of one stage of the reaction, and wasn't joined to the reactants and the product, so a higher one may lie on the way."]}}]}, "Si₂N₂O": {"cell": "1.18 nm², 115 atoms before the gas, 1×1 k-points and 540 eV", "whole_molecule": {"held_by": "no bond or hydrogen bond, going by distances", "shortest_distances_Å": {"its P to the face's H": 2.73}, "bader_charge_of_the_bound_molecule_e": 0.03, "binding_energy_eV": {"r²SCAN+rVV10": -0.54, "rev-vdW-DF2": -0.48, "optB88-vdW": -0.65, "HSE06-D3(BJ)": -0.63, "ωB97M-V": -0.58, "spread": "0.17 eV (31%)"}, "vibrations": "calculated", "desorption": {"log10_rate_constant_per_second": {"r²SCAN+rVV10": [12.9, "at once", "at once"], "rev-vdW-DF2": ["at once", "at once", "at once"], "optB88-vdW": [12.1, 12.6, 12.9], "HSE06-D3(BJ)": [12.2, 12.7, 13.0], "ωB97M-V": [12.6, 13.0, "at once"]}}}, "fastest_reaction_by_r²SCAN+rVV10_at_500_C": {"equation": "PH₂(tBu) → C₄H₁₀P* + H*, by P–H scission, with the H going to the face's N or O, opening one of the face's Si–N bonds", "doubts": ["Some of these results are doubtful; see the notes after them."], "sort": "loss of a proton from its P–H to the face's N or O", "lengths_at_its_top_Å": {"P–H, parting": 1.47, "N–Si, parting": 2.97, "H–N, forming": 1.66, "P–Si, forming": 2.29}, "bader_charge_of_the_gas's_atoms_at_its_end_e": -0.14, "barrier_eV": {"r²SCAN+rVV10": 1.75, "rev-vdW-DF2": 1.85, "optB88-vdW": 1.86, "HSE06-D3(BJ)": 1.75, "ωB97M-V": 1.96, "spread": "0.21 eV (12%)"}, "top_eV": {"r²SCAN+rVV10": 1.21, "rev-vdW-DF2": 1.37, "optB88-vdW": 1.22, "HSE06-D3(BJ)": 1.11, "ωB97M-V": 1.38, "spread": "0.27 eV (22%)"}, "reaction_energy_eV": {"r²SCAN+rVV10": -0.5, "rev-vdW-DF2": -0.34, "optB88-vdW": -0.5, "HSE06-D3(BJ)": -0.61, "ωB97M-V": -0.47, "spread": "0.27 eV (54%)"}, "vibrations": "calculated", "log10_prefactor_per_second_at_500_C": 11.5, "notes_on_the_results": {"doubts": ["By r²SCAN+rVV10 at 500 °C its product mostly falls back, so its rate rests on the assumed further step, and would be higher if that is quicker.", "Its reaction energy is that of a lower form of the product, to which no way was calculated."]}}, "other_reactions": [{"equation": "N–H* + PH₂(tBu) → N–PH(tBu)* + H₂", "r²SCAN+rVV10": {"top_eV": 1.83, "reaction_energy_with_the_by_product_in_the_gas_eV": -0.08}}, {"equation": "O–H* + PH₂(tBu) → O–PH(tBu)* + H₂", "r²SCAN+rVV10": {"top_eV": 1.99, "reaction_energy_with_the_by_product_in_the_gas_eV": -0.35}}, {"equation": "N–H* + PH₂(tBu) → N–PH₂* + isobutane", "r²SCAN+rVV10": {"top_eV": 2.6, "reaction_energy_with_the_by_product_in_the_gas_eV": -0.14, "the_same_with_the_product_settled_to_a_lower_form_which_the_rates_do_not_use_eV": -0.27}}]}}, "comparison": {"about": "These are calculated steps on ideal slabs, and no forecast of whether or where a film grows, even where the methods agree. A rule that we built on such steps called 22 of 50 published cases of selective deposition rightly (44%), where always saying “no selectivity” gets 25. What follows comes from the same states as the rates above. The precursor's uptake is how often an empty site gains it for at least a second. Where the bound molecule stays that long, every collision is assumed to count, less any that a calculated saddle before that state turns back. Otherwise it's the collisions times the chance of its likeliest reaction that leaves its central atom there. It has a range where a product can fall back or carry that atom off, or where the whole molecule, if it ignored its neighbours, would fill most sites but leaves within a second, as the further step that uses that state up takes a second or no time. Where r²SCAN+rVV10 has a by-product leave within that second, its calculated exit is the further step, and gives no range.", "log10_of_the_precursor's_uptake_on_bare Si_over_that_on_Si₂N₂O": {"r²SCAN+rVV10": [14.7, "10.6 to 15.4", "8.6 to 15.3"], "rev-vdW-DF2": ["13.1 to 16.4", "10.2 to 16.1", "9.1 to 14.7"], "optB88-vdW": ["13.0 to 15.2", "9.8 to 15.4", "8.7 to 14.2"], "HSE06-D3(BJ)": [14.0, "10.2 to 14.7", "8.0 to 14.9"], "spread": [2.4, 1.4, 1.1]}, "at_500_C": "By r²SCAN+rVV10, on bare Si the precursor is taken up by reacting (PH₂(tBu) → PH(tBu)* + H*), at about 10^2 s⁻¹, or at about 10^4 s⁻¹ if that product, which can fall back, is used up at once. On bare Si that reaction may have an easier way than the one that is given, so the rate may be too low. On Si₂N₂O the precursor is taken up by reacting (PH₂(tBu) → C₄H₁₀P* + H*, by P–H scission, with the H going to the face's N or O, opening one of the face's Si–N bonds), at under 10^-10 s⁻¹, or at about 10^-9 s⁻¹ if that product, which can fall back, is used up at once. Its calculated uptake is at least tenfold faster on bare Si by all 4 methods."}, "run_times": {"about": "Measured hours of all the calculations that this pair draws on, most of which other records share. A card is a GPU.", "programs": ["dft", "dft", "PET-MAD-S 1.6.0", "simple-dftd3 1.7"], "r²SCAN+rVV10": {"core_hours": 200.68}, "rev-vdW-DF2": {"core_hours": 9.79}, "optB88-vdW": {"core_hours": 10.33}, "HSE06-D3(BJ)": {"core_hours": 36.67}, "ωB97M-V": {"core_hours": 131.15, "card_hours": 0.01}, "searches, and other runs": {"core_hours": 227.08, "card_hours": 0.3}}}